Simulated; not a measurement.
{"formula": "CaSb2F12", "space_group": "C2", "property": "piezoelectric response", "method": {"name": "r²SCAN+rVV10, from the Berry phases and stresses of strained cells, the Born charges and the vibrations at Γ, at 0 K, with the response to a field in r²SCAN", "program": "dft", "known_error": "In our tests of r²SCAN on three crystals like wurtzite, d₃₃ was 2 to 20% from the measured one, and a soft crystal's coefficients, or those whose electrons' and atoms' parts largely cancel, can be much further off."}, "notes": ["The coefficients are the independent ones of one domain, in Voigt's notation, with x along a and y in the plane of a and b. e is for a held strain, and d for a free crystal. Both change sign in the inverted crystal.", "The values leave out spin–orbit coupling.", "The remaining notes are on the crystal's structure and ground state.", "The gap of a halide in r²SCAN+rVV10 is typically 25 to 35% too narrow, by our tests."], "caution": "Some of these results are doubtful; see the notes after them.", "structure": {"cell": {"a": 5.096, "b": 8.771, "c": 9.594, "beta": 100.69}, "sites": [["Ca", "2a", 0, 0, 0], ["Sb", "4c", 0.0962, 0.6661, 0.2765], ["F", "4c", 0.0956, 0.5188, 0.8573], ["F", "4c", 0.0995, 0.8121, 0.8574], ["F", "4c", 0.1589, 0.1678, 0.8576], ["F", "4c", 0.1881, 0.6643, 0.6269], ["F", "4c", 0.21, 0.0076, 0.6267], ["F", "4c", 0.2154, 0.3262, 0.6263]], "relaxed_in": "r²SCAN+rVV10", "starting_structure": "a guess, made by putting other elements into another crystal's structure, and relaxing or resizing it with learned potentials"}, "values": {"largest_longitudinal_e_C_per_m2": 0.08, "largest_longitudinal_d_pC_per_N": 7.6, "largest_shear_d_pC_per_N": 17.0, "size_of_hydrostatic_d_pC_per_N": 0.2, "largest_longitudinal_g_mV_m_per_N": 192, "largest_thickness_coupling_k2_percent": 0.6, "largest_shear_thickness_coupling_k2_percent": 3.5, "largest_clamped_film_e31f_C_per_m2": 0.17, "largest_harvesting_figure_GPa": 0.79, "e_C_per_m2": {"e14": 0.06, "e16": 0.08, "e21": 0.08, "e22": -0.08, "e23": -0.01, "e25": -0.08, "e34": -0.02, "e36": 0.01}, "d_pC_per_N": {"d14": 11.8, "d16": 15.0, "d21": 7.5, "d22": -6.9, "d23": -0.8, "d25": -9.3, "d34": -1.8, "d36": 0.2}, "elastic_constants_GPa": {"C11": 29.2, "C12": 11.3, "C13": 13.8, "C22": 29.5, "C23": 11.5, "C33": 44.7, "C44": 10.6, "C55": 16.3, "C66": 8.8, "C15": 4.8, "C25": -5.1, "C35": -0.2, "C46": -4.7}}, "ground_state": {"method": "r²SCAN+rVV10", "program": "dft", "energy_above_hull_meV_per_atom": 7, "magnetic_order": "none"}, "notes_on_the_results": {"notes": ["The longitudinal e is largest in size along b, at −0.08 C/m². Of that, +0.03 comes from the electrons with the atoms held, and −0.11 from the atoms' shifts, to which the vibration at 206 cm⁻¹ (50% F and 41% Ca, by kinetic energy) gives −0.07.", "A plate's most nearly longitudinal thickness vibration has a coupling k² of up to 0.6%, with the plate's normal along b. Along it, the static permittivity with the cell held is 4.3, and the stiffness against stretching is 29 GPa. A shear thickness vibration's k² is up to 3.5%, with the normal along (x, y, z) = (−0.48, 0.76, 0.44). Its motion is along (x, y, z) = (0.88, 0.42, 0.20), with an e of 0.09 C/m² in size and a stiffness at zero field of 6.1 GPa. The static permittivity along that normal is 4.4.", "In a film that its substrate holds in the plane, the transverse coefficient e₃₁,f, which is the charge on its faces for a stretch in the plane, is up to 0.17 C/m² in size, with the film's normal along b. With that normal, e₃₁,f is +0.17 C/m² for a stretch along (x, y, z) = (0.85, 0.00, −0.52), against −0.04 for one across that. Of the +0.17, −0.01 comes from the electrons with the atoms held, and +0.18 from the atoms' shifts, to which the vibration at 506 cm⁻¹ (97% F, by kinetic energy) gives +0.14. The harvesting figure e₃₁,f²/ε is up to 0.79 GPa, with the normal along b, where the film's relative permittivity is 4.3.", "In size, the largest longitudinal d is 7.6 pC/N, along (x, y, z) = (0.86, 0.51, 0.05). The largest voltage coefficient g of a plate with electrodes on its faces, which is d over the free crystal's permittivity, both along its normal, is 192 mV m/N, along (x, y, z) = (0.86, 0.50, 0.05). The largest shear coefficient of any cut is 17.0 pC/N in size, with the field along (x, y, z) = (0.95, 0.00, 0.30), and the shear in a plane that contains the field. The hydrostatic coefficient, which is the polarisation that an equal pressure on all sides gives, is 0.2 pC/N in size. For a field along the polar axis, in whichever sense gives the larger result, the least of the three principal strain coefficients is −6.9 pC/N.", "No total e here reaches 0.1 C/m², and two programs' values can differ by 0.02 C/m², so e and the figures that follow from it are rough.", "The remaining notes are on the crystal's structure and ground state.", "The crystal's relaxation began in space group P1 with 15 atoms in the primitive cell, and ended within 0.03 Å of the higher symmetry of space group C2.", "The crystal lies 7 meV per atom above another structure of this formula, one built by analogy with a form of MnSb₂F₁₂, in space group P-1."]}, "run_times": {"this_property": ["r²SCAN+rVV10 finite-difference Γ-point phonons with their ground state (15 atoms, 60 k-points): 5.4 min on 16 vCPUs (Intel Xeon).", "r²SCAN DFPT permittivity and Born charges with their ground state (15 atoms, 60 k-points, further k-points of its own for the field's response): 19 s on 16 vCPUs (Intel Xeon).", "r²SCAN+rVV10 single point with Berry-phase polarisation, 13 runs (15 atoms, 75 k-points): 6 to 19 s each on 16 vCPUs, summing to 2.3 min.", "Together these used 2.1 vCPU-hours."]}}